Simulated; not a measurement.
{"formula": "In3NpF7", "space_group": "Cm", "property": "magnetic ground state among collinear orders", "method": {"name": "r²SCAN", "program": "dft", "known_error": "On compounds of Ce, Yb and the actinides in our tests, it told rightly whether a magnet has a net moment or is an antiferromagnet in 29 of 41, and gave moments to 30 of 43 that have no magnetic order."}, "notes": ["The moments are spins alone, and a site's is that within a sphere whose radius is about 0.4 of its atom's shortest bond.", "The values with spin–orbit coupling rest on a further run, with no atom moved and the spins started along c. All the others leave it out. A small change in an actinide's spin doesn't show that the coupling matters little.", "A partly filled 5f shell has several states in r²SCAN, and a calculation can end in one that is up to 0.1 eV per atom above the lowest, with another gap and another ranking of the magnetic orders.", "The moments on neptunium are the spins alone, without the orbital moment, which opposes the spin and is usually as large or larger. The real moments on neptunium, and their order, may be quite different, or they may vanish.", "r²SCAN puts the filled 5f levels of neptunium too high and the empty ones too low, so the real gap may be much wider than r²SCAN's, as it was by 1.5 to 2 eV in our tests of three dioxides."], "caution": "Some of these results are doubtful; see the notes after them.", "values": {"magnetic_order": "ferromagnetic", "kind_of_order_is_decided_in_this_method": false, "net_moment_μB_per_formula_unit": 3.0, "magnetisation_T": 0.15, "site_moments_μB": {"Np": 2.54}, "with_spin_orbit": {"sizes_of_spin_moments_μB": {"Np": 2.42}, "net_spin_moment_μB_per_formula_unit": 2.87}, "without_it_on_the_same_k_points": {"sizes_of_spin_moments_μB": {"Np": 2.54}, "net_spin_moment_μB_per_formula_unit": 3.0}, "list_of_orders": [{"order": "spins opposed in half of the Np–Np pairs at 6.36 Å and none at 6.96 Å", "energy_meV_per_magnetic_atom": -174}, {"order": "spins opposed in none of the Np–Np pairs at 6.36 Å and all at 6.96 Å", "energy_meV_per_magnetic_atom": 0.0}, {"order": "parallel spins", "energy_meV_per_magnetic_atom": 0}, {"order": "spins opposed in all of the Np–Np pairs at 6.36 Å and all at 6.96 Å", "energy_meV_per_magnetic_atom": 0.0}]}, "structure": {"cell": {"a": 9.803, "b": 8.119, "c": 6.956, "beta": 124.33}, "sites": [["In", "2a", 0, 0, 0], ["In", "4b", 0.0555, 0.2364, 0.5948], ["Np", "2a", 0.4986, 0, 0.1071], ["F", "2a", -0.3364, 0, 0.0004], ["F", "2a", 0.2923, 0, 0.1426], ["F", "2a", 0.6108, 0, 0.5229], ["F", "4b", 0.0948, 0.2503, 0.279], ["F", "4b", 0.3391, 0.1757, 0.8235]], "relaxed_in": "r²SCAN", "starting_structure": "a calculated one from the Alexandria database"}, "ground_state": {"method": "r²SCAN", "program": "dft", "energy_above_hull_meV_per_atom": 128}, "notes_on_the_results": {"notes": ["By their coarse meshes of k-points, the list's energies can be several meV off.", "The crystal's relaxation moved far from the starting structure.", "The magnetic order is undecided, since the lowest states are too close to rank with confidence. One of them has opposed spins and no net moment, and the values are for another.", "This is the lowest state found from 16 collinear starts. The list's distances and energies, per Np, are from rougher runs with fewer k-points, on one structure close to the final one. With the two compared states relaxed and with the full k-points, the best other state lies within 0.1 meV per Np of it. The list leaves out further states, from +174 up.", "The list has an opposed order 174 meV per Np below parallel spins, and no final run has, so they probably reached different fillings of the orbitals. So the order is in doubt, and the final runs' difference needn't be a coupling of the spins."]}}